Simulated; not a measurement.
{"formula": "InMoS2", "space_group": "P6_3/mmc", "property": "orbital make-up of the electronic states", "method": {"name": "r²SCAN+rVV10, with Löwdin's projections of the states", "program": "our DFT code", "known_error": "In our tests on 61 crystals, our DFT code and VASP agreed within 0.05 eV on a centre and 1 point on a share nine times in ten, but another choice of orbitals often changes a share by 10 to 60% of itself, and typically moves a centre by 0.1 eV, or by 0.3 for an early metal's d and 0.7 for a metal's p."}, "notes": ["Our DFT code projects the states on free atoms' orbitals, made orthogonal by Löwdin's method, and our own script averages over energy, so counts and shares are approximate.", "A shell's centre is the mean energy of the middle 80% of its filled states, over all its element's atoms, and its marks are the means around their 10% and 90% points. Its count includes its share of the bonds, so a formally empty shell has one too.", "Energies are from the Fermi level, and states are counted down to −17 eV. A shell may have gaps between its marks, so its centre is a mean and needn't be a level. Weight in a distant band can pull a mark far out, and the centre too.", "Densities of states are of both spins, and are converged to about 5%, except beside narrow peaks and in dips. Those at the Fermi level are averaged over about 0.1 eV, so beside a steep edge they take in its tail.", "The rest of the states lies in shells that aren't named, such as most elements' outer s, or in no orbital, as between the atoms. Most metals' empty p shells aren't projected on, so their neighbours' counts and shares take in part of that weight.", "These states are calculated without spin–orbit coupling, which would split In 5p."], "values": {"filled_shells": {"In 5s": {"electrons_per_atom": 1.4, "centre_eV": -4.7, "lower_mark_eV": -8.2, "upper_mark_eV": -1.5}, "In 5p": {"electrons_per_atom": 1.6, "centre_eV": -4.01, "lower_mark_eV": null, "upper_mark_eV": -0.4}, "Mo 4d": {"electrons_per_atom": 5.1, "centre_eV": -4.54, "lower_mark_eV": null, "upper_mark_eV": -2.0}, "S 3p": {"electrons_per_atom": 4.3, "centre_eV": -5.06, "lower_mark_eV": -7.3, "upper_mark_eV": -2.9}}, "states_at_the_fermi_level_per_eV_per_atom": 0.39, "mean_states_per_eV_per_atom_in_ranges_from_the_fermi_level": {"−1.5 to 0 eV": 0.16, "−0.3 to 0 eV": 0.32, "0 to 0.3 eV": 0.48, "0 to 1.5 eV": 0.86}, "shares_at_the_fermi_level_percent": {"Mo 4d": 36, "In 5p": 31, "S 3p": 17, "In 5s": 8, "the rest": 8}, "states_at_the_fermi_level_per_eV_per_atom_of_its_element": {"In 5s": 0.12, "In 5p": 0.49, "Mo 4d": 0.56, "S 3p": 0.13}}, "structure": {"cell": {"a": 3.18, "c": 18.183}, "sites": [["In", "2a", 0, 0, 0], ["Mo", "2b", 0, 0, 0.25], ["S", "4f", "1/3", "2/3", 0.1636]], "relaxed_in": "r²SCAN+rVV10", "starting_structure": "a calculated one from the Alexandria database"}, "ground_state": {"method": "r²SCAN+rVV10", "program": "our DFT code", "energy_above_hull_meV_per_atom": 77, "magnetic_order": "none"}, "notes_on_the_results": {"notes": ["Part of In 5p lies far down, among the s bands, which pull its lower mark down to −9.8 eV, so that isn't given as a value.", "Part of Mo 4d lies far down, among the s bands, which pull its lower mark down to −9.7 eV, so that isn't given as a value.", "Within 1.5 eV of the Fermi level the density of states, per eV and atom and averaged over about 0.1 eV, is highest (1.41) at +0.70 eV. It stays above half of that from +0.48 to +1.43 eV. Within 1.5 eV of the Fermi level it is lowest (0.089) at −1.25 eV."]}, "run_times": {"this_property": ["Our DFT code, r²SCAN+rVV10 single point with density of states (8 atoms, 507 k-points, 2,304-point k-mesh for the density of states): 15 s on 16 vCPUs (AMD EPYC)."]}}